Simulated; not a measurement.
{"formula": "LaTaN3", "space_group": "Cm", "property": "elastic stiffness", "method": {"name": "r²SCAN, from the stresses under strains of about 1% with the atoms relaxed, at 0 K", "program": "dft", "known_error": "In our tests of r²SCAN on semiconductors and insulators without moments, the bulk modulus was typically 6% from the measured one (167 crystals), and the shear modulus 4%, mostly too high (57)."}, "notes": ["The constants are the independent ones, in Voigt's notation, with x along a and y in the plane of a and b.", "The first three moduli are a polycrystal's, as Hill's means of Reuss's and Voigt's bounds, and they give the sound speeds and the Debye temperature. The hydrostatic bulk modulus is a single crystal's, in the limit of zero pressure. The minimum conductivity is Cahill's estimate of what vibrations alone would carry in the same solid fully disordered, at high temperature, and isn't the crystal's.", "An elastically stable crystal can still have unstable vibrations.", "The values leave out spin–orbit coupling.", "The remaining notes are on the crystal's structure and ground state.", "The gap in r²SCAN is typically 20 to 30% too narrow, by our tests."], "caution": "Some of these results are doubtful; see the notes after them.", "structure": {"cell": {"a": 12.033, "b": 4.097, "c": 6.015, "beta": 113.26}, "sites": [["La", "2a", 0, 0, 0], ["La", "2a", 0.216, 0, 0.6355], ["Ta", "2a", 0.4575, 0, 0.4362], ["Ta", "2a", 0.749, 0, 0.1481], ["N", "2a", 0.2565, 0, 0.2246], ["N", "2a", 0.4321, 0, 0.7579], ["N", "2a", 0.5611, 0, 0.8002], ["N", "2a", 0.5904, 0, 0.3187], ["N", "2a", 0.7835, 0, 0.8726], ["N", "2a", 0.9282, 0, 0.3757]], "relaxed_in": "r²SCAN", "starting_structure": "a calculated one from the Alexandria database"}, "values": {"bulk_modulus_GPa": 133, "shear_modulus_GPa": 73.2, "young_modulus_GPa": 186, "poisson_ratio": 0.27, "elastically_stable": true, "elastic_constants_GPa": {"C11": 196, "C12": 142, "C13": 37.0, "C22": 349, "C23": 155, "C33": 218, "C44": 114, "C55": 48.3, "C66": 126, "C15": 34.9, "C25": -4.2, "C35": -0.3, "C46": 7.0}, "density_g_per_cm3": 8.82, "hydrostatic_bulk_modulus_GPa": 106, "bulk_modulus_bounds_GPa": [106, 159], "shear_modulus_bounds_GPa": [60.2, 86.3], "universal_anisotropy_index": 2.7, "bulk_over_shear_modulus": 1.81, "young_moduli_along_x_y_z_GPa": [105, 152, 142], "linear_compressibilities_along_x_y_z_per_TPa": [6.53, -2.05, 4.92], "longitudinal_sound_speed_km_per_s": 5.11, "transverse_sound_speed_km_per_s": 2.88, "mean_sound_speed_km_per_s": 3.2, "debye_temperature_K": 399, "minimum_lattice_thermal_conductivity_W_per_m_K": 1.1}, "ground_state": {"method": "r²SCAN", "program": "dft", "energy_above_hull_meV_per_atom": 62, "magnetic_order": "none"}, "notes_on_the_results": {"notes": ["The crystal is so anisotropic that its polycrystal's moduli are only a rough guide."]}, "run_times": {"this_property": ["r²SCAN relaxation in a fixed cell for the elastic constants, 9 runs (10 atoms, 135 k-points): from 10 s (4 steps) to 23 s (7 steps) on 16 vCPUs, summing to 2.6 min."]}}